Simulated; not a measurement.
{"formula": "Sr2LuNbO6", "space_group": "P2_1/c", "property": "lattice thermal conductivity", "of": {"temperature_K": 300}, "method": {"name": "the phonons' Boltzmann equation with three-phonon, four-phonon and isotope scattering, and wave-like tunnelling between branches, on forces from r²SCAN", "program": "The DFT code, phono3py 4.13 and FourPhonon 1.3, with our own scripts for the force constants", "known_error": "In our test of r²SCAN near 300 K on 44 crystals that are bonded in three dimensions, it lay typically 13% above single crystals' measured values and 50% above polycrystals', and one in ten was off by a factor of 2."}, "notes": ["The crystal is taken as perfectly ordered, and any mixing of its elements on one kind of site, as in a solid solution, would usually lower the conductivity, and greatly if their masses differ widely.", "The conductivity is a mean over directions, for the perfect lattice as it is at 0 K, whether or not that survives to this temperature.", "The force constants were fitted to the forces in 70 randomly displaced supercells, with Born charges found by perturbation theory with r²SCAN.", "The strongest bonds set the cubic forces' share, which says little of a loosely held atom.", "The carriers' medians are weighted by the heat that each mode carries, and that of the free path needn't be the product of the other two. These medians follow whichever modes still carry the heat, so more scattering can raise them.", "Branches are counted from the lowest at each wavevector.", "The phonons' mesh has 405 wavevectors, and a listed mode's share of the heat is that of all its equivalent wavevectors together. The modes nearest Γ also stand for the longer waves that the mesh misses, so their shares, and those of the lowest frequencies, depend on the mesh.", "Tunnelling between branches is in the conductivity, and is left out of the shares of the heat and of the medians.", "Wavevectors q are in the reciprocal axes of the conventional cell.", "The remaining notes are on the crystal's structure and ground state.", "In a wide-gap oxide of Ti, V, Nb, Ta, Mo or W, the gap in r²SCAN is typically 0 to 15% below the measured edge of absorption, by our tests."], "caution": "The crystal's structure or ground state is in some doubt; see the notes after the results.", "structure": {"cell": {"a": 5.774, "b": 5.826, "c": 10.004, "beta": 125.1}, "sites": [["Sr", "4e", 0.2569, 0.0327, 0.7498], ["Lu", "2a", 0, 0, 0], ["Nb", "2d", 0.5, 0, 0.5], ["O", "4e", 0.1878, 0.0193, 0.2625], ["O", "4e", 0.2648, 0.7023, 0.0383], ["O", "4e", 0.3402, 0.2255, 0.0407]], "relaxed_in": "r²SCAN", "starting_structure": "a calculated one from the Materials Project"}, "values": {"conductivity_W_per_m_K": 3.0, "conductivity_by_axis_W_per_m_K": {"a": 3.0, "b": 3.0, "c": 3.0}, "principal_conductivities_W_per_m_K": [3.0, 3.0, 3.1], "isotopically_pure_conductivity_W_per_m_K": 3.0, "conductivity_in_100_nm_grains_W_per_m_K": 2.3, "conductivity_by_axis_within_one_100_nm_grain_W_per_m_K": {"a": 2.3, "b": 2.3, "c": 2.3}, "frequency_below_which_heat_is_carried_in_100_nm_grains_cm-1": {"50%": 73, "90%": 226}, "percent_of_heat_by_the_lowest_three_branches_in_100_nm_grains": 53, "lattice_thermal_diffusivity_mm2_per_s": 1.2, "isochoric_heat_capacity_MJ_per_m3_K": 2.47, "heat_carriers": {"median_free_path_nm": 19, "median_speed_km_per_s": 2.8, "median_lifetime_ps": 7.1, "percent_of_heat_capacity_that_carries_half_the_heat": 0.55}, "frequency_below_which_heat_is_carried_cm-1": {"50%": 60, "90%": 175}, "percent_of_heat_by_frequency_cm-1": {"0 to 50": 40, "50 to 100": 29, "100 to 150": 17, "150 to 200": 5, "200 to 250": 2, "250 to 300": 1, "300 to 350": 2, "over 350": 4}, "percent_of_heat_by_branch": {"1": 22, "2": 19, "3": 24, "4": 1, "5": 2, "6": 1, "7 to 60": 32}, "modes_that_carry_the_most_heat": [{"branch": 3, "at": "q = (1/9, 0, −1/5)", "equivalent_wavevectors": 2, "frequency_cm-1": 46, "speed_km_per_s": 6.0, "lifetime_ps": 20, "percent_of_heat": 3.8}, {"branch": 3, "at": "q = (1/9, 0, 0)", "equivalent_wavevectors": 2, "frequency_cm-1": 48, "speed_km_per_s": 5.9, "lifetime_ps": 18, "percent_of_heat": 3.5}, {"branch": 3, "at": "q = (0, 1/9, 0)", "equivalent_wavevectors": 2, "frequency_cm-1": 39, "speed_km_per_s": 5.8, "lifetime_ps": 22, "percent_of_heat": 3.5}, {"branch": 3, "at": "q = (0, 1/9, 1/5)", "equivalent_wavevectors": 4, "frequency_cm-1": 64, "speed_km_per_s": 5.9, "lifetime_ps": 10, "percent_of_heat": 3.3}, {"branch": 3, "at": "q = (0, 0, 1/5)", "equivalent_wavevectors": 2, "frequency_cm-1": 52, "speed_km_per_s": 6.1, "lifetime_ps": 13, "percent_of_heat": 2.8}, {"branch": 1, "at": "q = (0, 1/9, 0)", "equivalent_wavevectors": 2, "frequency_cm-1": 23, "speed_km_per_s": 3.5, "lifetime_ps": 48, "percent_of_heat": 2.7}, {"branch": 3, "at": "q = (1/9, 1/9, −1/5)", "equivalent_wavevectors": 4, "frequency_cm-1": 60, "speed_km_per_s": 5.8, "lifetime_ps": 8.9, "percent_of_heat": 2.6}, {"branch": 3, "at": "q = (1/9, 1/9, 0)", "equivalent_wavevectors": 4, "frequency_cm-1": 63, "speed_km_per_s": 5.7, "lifetime_ps": 7.2, "percent_of_heat": 2.1}], "heat_capacity_weighted_anharmonic_linewidth_percent_of_frequency": 3.2, "cubic_forces_at_classical_thermal_displacements_percent_of_harmonic": 15, "four_phonon_percent_of_heat_carrying_phonons_scattering": 12, "tunnelling_percent_of_conductivity": 15}, "ground_state": {"method": "r²SCAN", "program": "dft", "energy_above_hull_meV_per_atom": 0, "magnetic_order": "none"}, "notes_on_the_results": {"notes": ["The direction of the lowest principal value lies 20° from a.", "The conductivity would be 12% higher without four-phonon scattering, and unchanged in the relaxation-time approximation.", "Our own correction for the longest sound waves, which phono3py's mesh samples poorly, gives 14% of the conductivity.", "The grains' walls are taken to scatter every phonon. The conductivity in grains includes 0.46 W/(m K) of tunnelling, which was calculated again with the walls' scattering added to the modes' widths. The values by axis within one grain include tunnelling.", "Tunnelling isn't calculated again for the mean values without four-phonon scattering and with one isotope of each element, but is held at 0.45 W/(m K).", "By the fitted force constants, the lowest optical mode at Γ is 87 cm⁻¹, with 43% of its kinetic energy on Lu, 37% on Sr and 13% on O; and the lowest mode of the waves that double the cell, at q = (0, 0, 1/2), is 62 cm⁻¹, with 38% of its kinetic energy on Lu, 35% on Sr, 14% on Nb and 14% on O. A mode can be low because its atoms are heavy, so these shares needn't show which atom is held most loosely.", "A separate calculation of its harmonic spectrum, by frozen waves, found no imaginary mode at its own wavevectors.", "The remaining notes are on the crystal's structure and ground state.", "Learned potentials relaxed some other structures of this formula and put them higher, and DFT didn't calculate them, so one may still be lower."]}, "run_times": {"this_property": ["Drawing of randomly displaced supercells: 2 s on 4 vCPUs (AMD EPYC).", "r²SCAN single point, 74 runs: from 9 s (80 atoms, 3 k-points) to 36 s (100 atoms, 9 k-points) on 16 vCPUs (AMD EPYC), summing to 21 min.", "r²SCAN DFPT permittivity and Born charges with their ground state (20 atoms, 36 k-points, further k-points of its own for the field's response): 19 s on 16 vCPUs (AMD EPYC).", "phono3py and FourPhonon, phonon Boltzmann transport with three-phonon scattering and randomly sampled four-phonon processes, after a fit of force constants to given forces (20 atoms, 405 three-phonon q-points): 8.1 min on 16 vCPUs (AMD EPYC).", "Together these used 7.7 vCPU-hours."]}}